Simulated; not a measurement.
{"formula": "Ba2GeTe2Se2", "space_group": "P2_1/m", "property": "point defect", "of": {"defect": "N on Se's site"}, "method": {"name": "r²SCAN+rVV10 supercell at one k-point, searched from several starting structures in PBEsol, corrected for its size, and set against HSE06's band edges", "program": "VASP 6.6.1, with our DFT code for the band edges and the permittivity, and pydefect 0.10.1 for the correction", "known_error": "Twenty-four acceptors' levels were 0.26 eV from measured ones on average, and mostly too deep, and localised holes were up to 0.8 eV too deep; formation energies were 0.5 eV off for Schottky and Frenkel pairs, nearly all in halides, and a like calculation of neutral oxygen vacancies was 0.8 eV off."}, "notes": ["Charges from +1 to −1 were calculated, in a supercell of 56 atoms whose images lie 12.3 Å apart. There, at one mean-value k-point, away from Γ, VASP relaxed ten defect structures with PBEsol, and then, with r²SCAN+rVV10, the best at each charge that the defect held. A relaxation stops, often at its first step in the second functional, once it is predicted to gain under 4 meV more in the first or 8 meV in the second, and that gain is counted. One that runs out of steps may have up to 50 meV left. The size correction (after Kumagai and Oba) uses a static permittivity of 11.3 to 14.1 by axis.", "N₂ is taken as no richer than at 1000 K and 1 bar, and all else is at 0 K.", "Only the nearest neighbours are listed, so longer bonds may be left out.", "The remaining notes are on the crystal's structure and ground state.", "Without spin–orbit coupling, a narrow gap in r²SCAN+rVV10 of a compound of Sb, Te, Hg or Tl can be too wide as well as too narrow.", "With spin–orbit coupling a gap in r²SCAN+rVV10 is usually too narrow, so it needn't be nearer the real one than the gap without."], "caution": "Some of these results are doubtful; see the notes after them.", "values": {"host_band_gap_eV": 1.55, "stable_charges": [0, -1], "further_charges_may_be_stable": true, "transition_levels": [{"charges": "0/-1", "above_valence_band_eV": 0.42, "below_conduction_band_eV": 1.13, "kind": "hole localised at the defect"}], "formation_energy_with_fermi_level_at_valence_band_top_eV": {"0": 3.27, "-1": 3.69}, "formation_energy_with_fermi_level_in_mid_gap_eV": 2.91, "growth_for_these_energies": {"favours_the_defect": "most", "chemical_potentials_from_elements_at_0_K_eV": {"N": -1.03, "Se": -0.86}, "in_equilibrium_with": ["elemental Ge", "N₂ gas at 1000 K and 1 bar", "solid BaTe from the Materials Project"]}, "unpaired_electrons": {"0": 1, "-1": 0}, "capture_of_a_carrier": {"charge_before": 0, "captures": "electron", "zero_phonon_line_eV": 1.13, "relaxation_energy_eV": 0.69, "mean_phonon_energy_meV": 22, "huang_rhys_factor": 31.8, "classical_barrier_to_nonradiative_capture_eV": 0.07, "emission_peak_if_radiative_eV": null, "emission_width_at_300_K_eV": null}}, "structure": {"cell": {"a": 7.429, "b": 7.211, "c": 9.296, "beta": 108.36}, "sites": [["Ba", "2e", 0.219, 0.25, 0.0546], ["Ba", "2e", 0.2292, 0.25, 0.5568], ["Ge", "2e", 0.7856, 0.25, 0.1989], ["Te", "2e", 0.6062, 0.25, 0.3955], ["Te", "2e", 0.6144, 0.25, 0.9112], ["Se", "4f", 0.0039, 0.0041, 0.7458]], "relaxed_in": "r²SCAN+rVV10", "starting_structure": "a calculated one from the Materials Project"}, "ground_state": {"method": "r²SCAN+rVV10", "program": "our DFT code", "energy_above_hull_meV_per_atom": 0, "magnetic_order": "none"}, "notes_on_the_results": {"notes": ["Aligned by the mean electrostatic potential, HSE06's valence-band top lies 0.24 eV below r²SCAN+rVV10's, and its conduction-band bottom 0.19 eV above r²SCAN+rVV10's, whose gap is 1.11 eV with the supercell's settings. These values leave out spin–orbit coupling, which narrows the ground state's gap by 0.11 eV. Unless it is said below, a deep level stays put while those edges move, so its depth changes by that edge's shift.", "At the level (0/−1) the hole is localised on a single N (one with 4 Ba and 1 Ge neighbours). Its energy is taken from the orbital that it empties, in the distorted cell with that orbital filled, since r²SCAN would spread it out, and moves with the valence-band top from r²SCAN to HSE06. It isn't known whether the defect can turn positive, since no starting structure put a second hole into the first one's distortion.", "At a charge of −1, it has 1 Ge at 1.79 Å and 3 Ba at 2.72 to 3.13 Å, where Se had 1 Ge at 2.36 Å and 3 Ba at 3.30 to 3.35 Å, and lies 0.4 Å off the site. At a charge of 0 the defect has the localised hole. 58% of its orbital is on one N, with 22% on one Te nearby. The N's bond to Ge, of 1.79 Å, lengthens by 0.02 Å, and its 4 bonds to Ba, of 2.72 to 3.42 Å, change by between −0.21 and +0.94 Å. The N moves 0.52 Å relative to those neighbours.", "At a charge of 0 the defect can capture an electron from the conduction-band bottom, which frees 1.13 eV. The atoms then move, by 8.8 amu^½ Å in mass-weighted distance, and give 0.69 eV to phonons, so the emission peaks at 0.44 eV. Of that relaxation, 0.13 eV is the correction for the cell's size, mostly for the ions' polarisation beyond it. The motion and its forces are only those within the cell. By the forces that set off that motion, the phonons' mean energy is 22 meV, and so the Huang–Rhys factor is 32. That makes the band 0.29 eV wide at half its height in the cold, and 0.46 eV at 300 K. The two states' parabolas cross 0.07 eV up, which is the classical barrier to capture without light. Any error in HSE06's gap passes into these energies. Stiff modes rule the phonons' mean energy, so the Huang–Rhys factor is a lower bound. By these energies so much of what the capture frees goes to phonons that it would hardly give light, so its peak and width are only for information. In our tests in GaN, this method's emission peaks were 0.15 to 0.9 eV too low."]}, "run_times": {"this_property": ["Our DFT code, r²SCAN single point (14 atoms, 24 k-points): 16 s on 4 vCPUs (AMD EPYC).", "Our DFT code, r²SCAN single point (14 atoms, 90 k-points): 15 s on 16 vCPUs (AMD EPYC).", "Our DFT code, r²SCAN single point with band energies (14 atoms, 24 k-points, bands at 75 k-points): 16 s on 16 vCPUs (AMD EPYC).", "Our DFT code, r²SCAN single point with band energies (14 atoms, 24 k-points, bands at 22 k-points): 26 s on 4 vCPUs (AMD EPYC).", "Our DFT code, HSE06 single point with band energies (14 atoms, 36 k-points, bands at 3 k-points): 3.2 min on 32 vCPUs (AMD EPYC).", "Our DFT code, r²SCAN single point with band energies (14 atoms, 40 k-points, bands at 4 k-points): 19 s on 4 vCPUs (AMD EPYC).", "Our DFT code, r²SCAN DFPT Γ-point phonons, permittivity and Born charges with their ground state (14 atoms, 60 k-points, further k-points of its own for the field's response): 3.7 min on 16 vCPUs (AMD EPYC).", "pydefect, finite-size charge corrections, 17 runs: 1 to 4 s each on 4 vCPUs (AMD EPYC), summing to 38 s.", "Its runs, timed or not, include those on the perfect crystal, and any on an element, but not those behind its hull of competing phases."]}}